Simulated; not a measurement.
{"formula": "CeZnSbO", "space_group": "P4/nmm", "property": "a calculation that gave no result", "of": {"calculation": "magnetocrystalline anisotropy", "settings": {"functional": "r2SCAN", "self-consistent": false}}, "method": {"name": "magnetocrystalline anisotropy, for the crystal as relaxed in r²SCAN", "program": "dft"}, "notes": ["The remaining notes are on the crystal's structure and ground state.", "r²SCAN leaves the 4f electron of trivalent Ce at the Fermi level, which can make an insulator a metal. A partly filled 4f shell has several states in r²SCAN, and a calculation can end in one that is up to 0.1 eV per atom above the lowest.", "r²SCAN can give a metal moments that are too large, or that the real one lacks, and can choose the wrong order."], "caution": "The crystal's structure or ground state is in some doubt; see the notes after the results.", "structure": {"origin_choice": 2, "cell": {"a": 4.191, "c": 9.551}, "sites": [["Ce", "2c", 0.25, 0.25, 0.3809], ["Zn", "2a", 0.75, 0.25, 0], ["Sb", "2c", 0.25, 0.25, 0.8199], ["O", "2b", 0.75, 0.25, 0.5]], "relaxed_in": "r²SCAN", "starting_structure": "a calculated one from the Materials Project"}, "ground_state": {"method": "r²SCAN", "program": "dft", "energy_above_hull_meV_per_atom": 0, "magnetic_order": "ferromagnetic", "kind_of_order_is_decided_in_this_method": false}, "notes_on_the_results": {"notes": ["The anisotropy is not settled, since the spins' response to spin–orbit coupling could not be solved.", "The remaining notes are on the crystal's structure and ground state.", "The magnetic order is undecided, since the lowest states are too close to rank with confidence.", "A distortion to a lower symmetry strains the crystal by up to 0.4% and shifts atoms by up to 0.03 Å, which is averaged out in the structure that is given.", "The ground state's bands, in r²SCAN, touch or overlap only slightly, and that functional can close a real gap."]}, "run_times": {"this_calculation": ["r²SCAN single point with force-theorem magnetic anisotropy, stopped by an error (16 atoms, 150 k-points, spin-polarised): 6.2 min on 16 vCPUs (AMD EPYC)."]}}